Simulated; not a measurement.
{"formula": "Ni5Pt6", "space_group": "P1", "property": "surface energy and work function", "of": {"face": "(1 -1 2)", "terminations": ["Ni5Pt6, with Ni5Pt6 at 2.19 Å beneath it as cut", "Ni5Pt6, with Ni5Pt6 at 2.19 Å beneath it as cut"]}, "method": {"name": "r²SCAN on a slab", "program": "dft", "known_error": "In our r²SCAN tests on four faces of Fe and Ni, work functions were 0.25 to 1.0 eV too low, and Fe's mean surface energy matched measurement; other magnets' are untested."}, "notes": ["The slab was started in the crystal's magnetic order, and no other was tried at the face.", "The surface stress is rough: in our test on one face of a metal, it went from 0.8 to 1.9 N/m with the mesh and the thickness.", "The moments are sizes, for each element's outermost atoms, however deep those lie. Each is within a sphere whose radius is about 0.4 of its atom's shortest bond, so a change in that bond at the face changes the value by that alone.", "The slab's two sides end in the same planes, but their atoms may lie differently, so its energy and stress are their means, and any pair of numbers has one for each.", "The slab is bare and stoichiometric. A learned potential (PET-OMat) chose its cut and starting positions, from which r²SCAN relaxed it, with its middle held. A reconstruction may have been missed, and no other thickness was tried.", "The values leave out spin–orbit coupling.", "The remaining notes are on the crystal's structure and ground state.", "r²SCAN can give a metal moments that are too large, or that the real one lacks, and can choose the wrong order."], "values": {"mean_surface_energy_J_per_m2": 1.72, "work_function_eV": [5.19, 5.22], "mean_tensile_surface_stress_averaged_over_directions_N_per_m": 3.2, "outer_atoms_move_out_from_slab_middle_A": [{"Pt": 0.01, "Ni": -0.06}, {"Pt": 0.0, "Ni": -0.05}], "moment_within_spheres_of_topmost_atoms_μB": [{"Pt": 0.31, "Ni": 1.09}, {"Pt": 0.3, "Ni": 1.1}], "their_moment_within_spheres_in_the_crystal_μB": [{"Pt": 0.35, "Ni": 1.0}, {"Pt": 0.35, "Ni": 1.0}]}, "structure": {"cell": {"a": 4.587, "b": 5.988, "c": 6.02, "alpha": 107.52, "beta": 104.83, "gamma": 97.57}, "sites": [["Ni", "1a", 0, 0, 0], ["Ni", "1a", 0.0936, 0.8238, 0.3613], ["Ni", "1a", 0.3593, 0.2673, 0.4498], ["Ni", "1a", 0.7317, 0.5494, 0.9075], ["Ni", "1a", 0.9136, 0.1846, 0.6322], ["Pt", "1a", 0.1878, 0.6267, 0.7243], ["Pt", "1a", 0.2649, 0.4516, 0.0836], ["Pt", "1a", 0.4604, 0.099, 0.8083], ["Pt", "1a", 0.5435, 0.9146, 0.1849], ["Pt", "1a", 0.6535, 0.74, 0.5504], ["Pt", "1a", 0.8241, 0.3625, 0.2752]], "relaxed_in": "r²SCAN", "starting_structure": "a calculated one from the Alexandria database", "slab": {"atoms": 55, "thickness_A": 10.9, "surface_cell": {"a": 7.05, "b": 9.63, "gamma": 92.6}}}, "ground_state": {"method": "r²SCAN", "program": "dft", "energy_above_hull_meV_per_atom": 48, "magnetic_order": "ferromagnetic"}, "notes_on_the_results": {"notes": ["The cut breaks 26.5 Ni–Pt (2.61 to 2.75 Å), 13.3 Pt–Pt (2.64 to 2.79 Å) and 8.8 Ni–Ni (2.65 to 2.72 Å) bonds per nm², for the two new faces together."]}, "run_times": {"this_property": ["The learned potential PET-OMat, first guess at the structure, which DFT may not use (11 atoms): 11 s on 4 vCPUs (AMD EPYC).", "The learned potential PET-OMat, screening and relaxations of candidate slabs, 3 runs (at most 96 atoms): from 22 s (1 face) to 2.5 min (20 faces) on 16 vCPUs, summing to 3.4 min.", "r²SCAN relaxation in a fixed cell, 3 runs (55 atoms, 24 k-points, spin-polarised, cell with vacuum): from 6.8 min (4 steps) to 8.4 min (5 steps) on 16 vCPUs (AMD EPYC), summing to 22 min.", "r²SCAN single point, 6 runs (spin-polarised): from 2.8 min (11 atoms, 1,440 k-points) to 16 min (55 atoms, 48 k-points, cell with vacuum) on 16 vCPUs, summing to 45 min.", "Together these used 19 vCPU-hours.", "These runs were for 3 cuts of its faces together."]}}